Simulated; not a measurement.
{"formula": "Pt2GaSn", "space_group": "P2_1/m", "property": "surface energy and work function", "of": {"face": "(1 0 0)", "termination": "Ga, with Sn at 0.24 Å beneath it as cut"}, "method": {"name": "r²SCAN on a slab", "program": "dft", "known_error": "In our r²SCAN tests, work functions were 0.2 eV too low on average and up to 0.7 (37 faces of 16 crystals), and five elements' mean surface energies within 21% of measurement; compounds' are untested."}, "notes": ["The surface stress is rough: in our test on one face of a metal, it went from 0.8 to 1.9 N/m with the mesh and the thickness.", "The cut breaks 11.0 Pt–Ga (2.57 Å) and 11.0 Pt–Sn (2.75 Å) bonds per nm², for the two new faces together.", "The slab is bare and stoichiometric. A learned potential (PET-OMat) chose its cut and starting positions, from which r²SCAN relaxed it, with its middle held. A reconstruction may have been missed, and no other thickness was tried.", "The values leave out spin–orbit coupling."], "values": {"surface_energy_J_per_m2": 1.26, "work_function_eV": 4.66, "tensile_surface_stress_averaged_over_directions_N_per_m": -0.2, "outer_atoms_move_out_from_slab_middle_A": {"Ga": -0.4}}, "structure": {"cell": {"a": 4.042, "b": 5.49, "c": 6.61, "beta": 96.42}, "sites": [["Pt", "4f", 0.2052, 0.0014, 0.2214], ["Ga", "2e", 0.6793, 0.25, 0.0928], ["Sn", "2e", 0.2605, 0.25, 0.5855]], "relaxed_in": "r²SCAN", "starting_structure": "a calculated one from the Alexandria database", "slab": {"atoms": 24, "thickness_A": 12.0, "surface_cell": {"a": 5.49, "b": 6.61, "gamma": 90.0}}}, "ground_state": {"method": "r²SCAN", "program": "dft", "energy_above_hull_meV_per_atom": 9, "magnetic_order": "none"}, "notes_on_the_results": {"notes": ["Another cut of this face gives 1.25 J/m²."]}, "run_times": {"this_property": ["The learned potential PET-OMat, first guess at the structure, which DFT may not use (8 atoms): 21 s on 4 vCPUs (AMD EPYC).", "The learned potential PET-OMat, screening and relaxations of candidate slabs, 4 runs (at most 112 atoms): from 29 s (1 face) to 5.6 min (15 faces) on 16 vCPUs (AMD EPYC), summing to 8.0 min.", "r²SCAN relaxation in a fixed cell, 5 runs (cell with vacuum): from 15 s (16 atoms, 63 k-points, 6 steps) to 77 s (24 atoms, 42 k-points, 5 steps) on 16 vCPUs, summing to 3.3 min.", "r²SCAN single point, 8 runs: from 12 s (8 atoms, 1,400 k-points) to 57 s (24 atoms, 98 k-points, cell with vacuum) on 16 vCPUs, summing to 4.2 min.", "Together these used 4.1 vCPU-hours.", "These runs were for 5 cuts of its faces together."]}}